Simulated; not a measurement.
{"material": "amorphous Ge₃₈In₁₀Se₅₂", "nominal_atomic_percent": {"Ge": 38.0, "In": 10.0, "Se": 52.0}, "how_its_cells_were_made": "A learned potential (a NEP) cooled 6 melts of about 100 atoms (starting temperature 1200 K) at 0.7 K/ps, under 0.3 GPa, and another, PET-MAD, annealed them. VASP, in r²SCAN+rVV10 without spin, then relaxed each glass's atoms and volume at 0 K. The melts were cooled under a load, which was chosen to bring six trial glasses near their measured densities. So fast a quench leaves more disorder than a real glass has, and the composition may really crystallise or unmix.", "cell": "Number 5 of 6. One cell's values scatter about the glass's.", "atoms_in_the_cell": {"Ge": 38, "In": 10, "Se": 52}, "structure": {"method": "A learned potential's quench, last relaxed in r²SCAN+rVV10 by our DFT code.", "cubic_cell_side_angstrom": 13.832, "positions_angstrom": {"Ge": [[12.58, 0.99, 12.15], [0.18, 2.97, 0.2], [13.17, 5.07, 7.94], [6.14, 9.73, 4.9], [9.09, 5.66, 0.67], [6.67, 9.87, 0.93], [7.35, 12.79, 4.27], [10.99, 2.88, 13.53], [12.76, 13.76, 6.48], [0.3, 12.68, 11.9], [10.66, 11.6, 3.05], [3.17, 9.28, 3.45], [3.94, 13.82, 12.84], [4.63, 12.76, 3.63], [4.39, 3.71, 7.65], [1.25, 12.02, 2.03], [11.66, 1.66, 8.01], [6.89, 4.0, 7.61], [10.27, 10.11, 13.07], [3.54, 5.56, 2.31], [13.56, 11.05, 7.94], [5.48, 1.59, 10.14], [2.23, 2.77, 10.35], [6.58, 6.08, 0.52], [3.89, 8.05, 12.8], [5.8, 12.47, 7.27], [5.92, 8.19, 6.92], [4.46, 5.59, 4.67], [7.53, 6.4, 7.67], [13.06, 7.31, 6.4], [9.38, 7.14, 6.17], [3.26, 1.54, 2.43], [9.79, 0.42, 0.53], [6.52, 13.03, 12.94], [13.21, 0.53, 4.09], [9.58, 7.04, 2.77], [6.61, 3.15, 3.2], [2.95, 7.8, 1.29]], "In": [[9.98, 3.15, 4.48], [8.96, 1.61, 10.85], [8.36, 2.08, 6.49], [13.54, 7.96, 2.68], [0.22, 8.83, 12.13], [7.07, 8.68, 11.11], [2.96, 10.5, 9.1], [0.73, 3.94, 4.72], [12.86, 4.79, 10.61], [10.35, 8.37, 9.91]], "Se": [[3.63, 3.44, 5.35], [4.24, 2.32, 12.02], [8.84, 3.48, 2.07], [5.44, 6.33, 12.17], [7.75, 11.23, 6.18], [4.1, 1.38, 8.26], [5.24, 4.14, 1.26], [10.96, 3.93, 7.6], [8.44, 8.39, 13.53], [2.42, 8.15, 10.91], [11.24, 8.45, 1.76], [10.77, 8.64, 7.39], [6.52, 13.31, 10.46], [2.58, 12.82, 11.07], [11.97, 7.28, 11.62], [1.84, 3.75, 2.25], [9.51, 0.59, 8.4], [9.55, 13.73, 3.97], [12.54, 13.15, 2.16], [3.22, 4.85, 9.34], [1.81, 0.4, 4.16], [11.59, 11.68, 6.71], [5.8, 7.77, 2.01], [6.99, 3.44, 10.05], [0.62, 3.16, 7.18], [5.59, 9.41, 8.94], [0.8, 8.95, 7.6], [0.78, 10.09, 3.73], [13.17, 1.65, 9.87], [12.45, 2.73, 3.52], [7.63, 1.42, 13.33], [10.77, 5.82, 4.6], [1.01, 12.99, 7.42], [9.07, 10.51, 10.73], [5.22, 10.04, 12.59], [2.12, 0.5, 0.47], [1.16, 4.32, 12.14], [0.07, 11.01, 13.65], [9.21, 11.73, 0.94], [13.1, 11.0, 10.35], [8.38, 6.59, 9.91], [6.81, 5.27, 4.58], [8.74, 8.65, 4.42], [3.86, 7.0, 6.49], [6.27, 0.66, 5.72], [4.11, 11.42, 5.65], [10.36, 3.86, 11.4], [0.74, 7.14, 0.44], [10.55, 13.52, 11.96], [3.89, 11.13, 1.9], [12.26, 4.71, 0.52], [0.95, 6.53, 4.52]]}}, "density": {"method": "The volume that VASP's r²SCAN+rVV10 gave after the learned potential's quench.", "known_error": "It was about 4% under the measured density in 32 chalcogenide glasses and films.", "g_per_cm3": 5.03}, "thermal_conductivity": {"method": "Calculated by the harmonic theory of Allen and Feldman, in r²SCAN+rVV10 without spin, by our plane-wave PAW DFT code. That relaxed the cell's atoms again at its volume, to 0.003 eV/Å, and found its force constants by perturbation theory, at 300 eV and Γ. They were interpolated to 4×4×4 wavevectors, with the long-ranged forces of the Born charges. A mode's diffusivity sums its couplings to the others by the heat flux, and we gave that sum's delta function a Gaussian's standard deviation of 0.41 meV, which is four spacings of the lower half of the modes. The modes have Bose–Einstein statistics, and the structure is frozen at every temperature. Anharmonicity, the long free paths of sound waves, any electrons' heat and a film's interfaces are left out.", "known_error": "It usually reads low, and it failed its check on changes. For about 35 chalcogenide glasses and films at room temperature, it gave a median of about 0.75 of the measured value, and 0.6 to 1.15 for eight in ten. Most bulk selenides read about 0.7, as did Ge₂Sb₂Te₅, the best-measured film, while one laboratory's films and two Te-rich glasses mostly read high. It followed the changes among bulk Ge–Ga–Se glasses, but among like tellurides it did worse than assuming none. Other temperatures are unchecked, and many such glasses soften or crystallise below 600 K.", "at_300_k_w_per_m_k": 0.199, "along_x_y_and_z_at_300_k_w_per_m_k": [0.22, 0.175, 0.201], "by_temperature_w_per_m_k": {"100 K": 0.174, "150 K": 0.188, "200 K": 0.194, "250 K": 0.197, "300 K": 0.199, "400 K": 0.201, "500 K": 0.201, "600 K": 0.202}}, "dielectric_response": {"method": "Perturbation theory in r²SCAN+rVV10 by our DFT code, on one shifted k-point, with the ions' part from the harmonic modes at Γ. One soft mode can dominate that part in a cell.", "known_error": "These weren't checked against measurements, and defect levels in a quenched cell's gap can inflate them. In 99 chalcogenide cells the electronic constant was a median 6% above that of a method in VASP, and the static one 9%. In this cell, the program warned that the k-points may be too few for this response.", "electronic_dielectric_constant": 12.0, "static_dielectric_constant": 22.1, "mean_born_charges_e": {"Ge": 2.13, "In": 3.11, "Se": -2.15}}, "run_times": ["r²SCAN+rVV10 relaxation, perturbation theory with a field and Allen–Feldman sums in our DFT code (100 atoms): 833 s on 16 vCPUs (AMD EPYC)."]}